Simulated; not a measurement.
{"formula": "LiIr", "space_group": "P-6m2", "property": "band gap", "method": {"name": "HSE06, without phonons or spin–orbit coupling", "program": "dft", "known_error": "In our tests HSE06 closed several narrow gaps, of up to 0.3 eV, and an optical one of 0.75 eV. A zero can also be false where the real crystal has a lower symmetry."}, "values": {"band_gap_eV": 0.0, "band_gap_with_spin_orbit_eV": null}, "structure": {"cell": {"a": 2.648, "c": 4.365}, "sites": [["Li", "1a", 0, 0, 0], ["Ir", "1d", "1/3", "2/3", 0.5]], "relaxed_in": "r²SCAN", "starting_structure": "a measured one from the Crystallography Open Database"}, "ground_state": {"method": "r²SCAN", "program": "dft", "energy_above_hull_meV_per_atom": 24, "band_gap_eV": 0.0, "band_gap_with_spin_orbit_eV": 0.0, "magnetic_order": "none"}, "notes_on_the_results": {"notes": ["HSE06 with spin–orbit coupling wasn't run, since so plain a metal would have no gap with it either."]}, "run_times": {"this_property": ["HSE06 single point with band energies (2 atoms, 600 k-points, bands at 4 k-points): 18 s on 16 vCPUs (AMD EPYC)."]}}